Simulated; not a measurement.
{"title": "On bare amorphous HfO₂, one Hf atom takes 2 acnac", "sort": "removal by an acid", "process": "A model of a step in thermal atomic layer etching. Materials and reagents are varied systematically, so this pair needn't be a known or workable etch.", "surface": "bare amorphous HfO₂. The reacting atom is one of the top Hf atoms, chosen for its low coordination. It starts with 5 O as neighbours.", "notation": "Each energy is that of its equation's right side less the left, so it's negative where energy is released. What isn't in square brackets is a gas. acnac is 4-iminopent-2-en-2-olate.", "series": [{"series": "On oxides, a metal atom takes 2 acnac", "what_changes": "the surface", "here": "bare amorphous HfO₂"}, {"series": "On bare amorphous HfO₂, one Hf atom takes 2 of an anionic ligand", "what_changes": "the ligand", "here": "acnac"}, {"series": "On bare amorphous HfO₂, one Hf atom takes one acnac after another", "what_changes": "their number", "here": 2}], "method": {"slab": "The slab was cut from a glass that the learned potential PET-MAD-S 1.6 quenched from the melt, and that r²SCAN+rVV10 relaxed to zero stress. Its lower part is held, and carries three split water molecules. That potential placed the water, and annealed the slab, and r²SCAN+rVV10 then chose among several forms. For this record DFT relaxed all but the 49 held atoms of the slab's 93 (Hf₂₈H₆O₅₉), in a periodic cell of 11.05 by 10.82 Å at 92° (1.19 nm²) that is 30 Å high.", "dft": "Plane-wave PAW DFT in our DFT code, with a cutoff of 570 eV (around which the plane waves fade out), the Γ point alone, Gaussian smearing of 0.02 eV and a dipole correction. Each gas is one molecule in a box, at the same cutoff. Structures were converged on r²SCAN+rVV10's own forces, to 0.03 eV/Å unless a doubt says otherwise, by our optimiser, in which a learned potential only chooses the next point. Each energy is then a single point with a search for lower electronic states, magnetic ones included. The values in HSE06-D3(BJ), rev-vdW-DF2, RPBE and ωB97M-V are such single points on r²SCAN+rVV10's structures, and not those methods' own minima or saddles. RPBE has no dispersion term, so can put a state that dispersion binds, as it does a large adsorbed molecule, far too high.", "search": "Each changed surface was searched with the potential PET-MAD-S 1.6, learned from r²SCAN without spin, with D3(BJ) added, in 432 to 528 relaxations from random starts, short hot dynamics, ligands placed anew, hops of anions and hops of protons. Only forms in which every ligand is whole and bonded to the reacting atom, and no other metal atom has moved by over 1.6 Å, were counted. Those counts include a deeper search, from new starts and with more moves of anions, for the surface with 1 acnac on its Hf atom and 1 H on its O atoms and the surface with 2 acnac on its Hf atom and 2 H on its O atoms. More starts were then made from these states' forms and their relatives' (with other ligands, or more or fewer, on this slab or a like one), and most were first relaxed and ranked with a second learned potential. Such a start led DFT to the given form of [the surface with 2 acnac on its Hf atom and 2 H on its O atoms]. This record's counts and times leave out that ranking, and the starts that weren't kept. Molecules' shapes and spins were searched with the learned potential OrbMol-v2. DFT relaxed the lowest one or few of each, and its own lowest is given. A lower form may exist."}, "known_errors": ["This sort missed our check against whether acetylacetone etches oxide powders continuously, a little or not at all, which tests only an order. Over 9 cases, the energy of an atom's whole removal from one flat face in r²SCAN+rVV10 put 7 of 20 like pairs (35%) in the measured order, where the mark was 75% and chance gives 50%. So these energies alone don't tell which oxides an acid etches. No other acid was tested. Split afterwards, 4 of 6 pairs of one valence were right, but only 3 of the other 14. The likely reason is that these energies lack the entropy of the gas that is used up, and so favour a metal that takes more ligands.", "A search with twice the effort and another seed led DFT to a form of one of the changed surfaces over 0.1 eV lower in 11 of 46 repeated cases (by up to 1.33 eV). Those repeats were made without any deeper search. On halides, slabs with 1.5 to 2.1 times the atoms changed 12 cases' energies by 0.076 eV on average (2.1% of their mean size), and by at most 0.22. VASP, on the same structures and where it found the same total moments, changed 26 cases' energies by 0.035 eV on average (1.3% of their mean size), and by at most 0.18. A finer k-mesh changed 24 cases' energies by 0.007 eV on average (0.2% of their mean size), and by at most 0.08.", "With two or more ligands on the atom, one search alone can miss a far lower form. ", "Molecules and crystals passed our check of the changes between like cases, against measured or tabulated enthalpies, which include the vibrations that these energies lack. r²SCAN+rVV10's mean errors, with their shares of the enthalpies' mean size, were 0.17 eV (5%) for 19 sublimations of halides, 0.10 eV (9%) for 13 gaseous dimers and adducts, 0.31 eV (33%) for 9 gas reactions that each exchange two to four F for Cl (half of it from InF₃ alone) and 0.33 eV (35%) for 4 reactions that form gaseous acetylacetonates. In the first two groups its values mostly lie above the enthalpies. On r²SCAN+rVV10's structures the four shares were 4, 8, 50 and 52% in HSE06-D3(BJ); 11, 10, 39 and 46% in rev-vdW-DF2; 43, 42, 41 and 53% in RPBE; 4, 5, 35 and 24% in ωB97M-V.", "Energies are electronic ones, extrapolated to no smearing, with no zero-point, thermal or entropy terms and no spin–orbit coupling. They hold for this slab and coverage, and the slab's size wasn't varied for this case.", "These are differences between minima. No barrier was calculated, nor any decomposition of the ligands, and each gas is the one written molecule, though some would condense or form larger ones."], "doubts": ["This is one patch of 1.2 nm² of one glass, whose sites differ from each other and from other patches'.", "Some of these results are doubtful; see the notes after them."], "values": [{"quantity": "energy to take up the last ligand from its acid", "definition": "[the surface with 1 acnac on its Hf atom and 1 H on its O atoms] + Hacnac → [the surface with 2 acnac on its Hf atom and 2 H on its O atoms]", "eV": {"r²SCAN+rVV10": -1.46, "HSE06-D3(BJ)": -1.5, "rev-vdW-DF2": -1.05, "RPBE": 0.8, "ωB97M-V": -1.67}, "agreement": "The 4 methods with dispersion agree on the sign, and span 0.62 eV, or 42% of r²SCAN+rVV10's value. RPBE, without dispersion, has the opposite sign to r²SCAN+rVV10."}], "notes": ["In the search for the surface with 2 acnac on its Hf atom and 2 H on its O atoms, the learned potential met a form 0.57 eV below the given one, in which a ligand was no longer bonded to the reacting atom, and which DFT didn't calculate. That form was passed over, so the state may be metastable."], "states": {"about": "All of these are r²SCAN+rVV10's, unless a key names another method. An atom's number is its place in the cell, and a bonded neighbour is any atom within about 1.3 times the sum of the covalent radii. A slab's gap and edges are those of the whole thin slab at its k-points, surface states and underside included, so they aren't the material's own. The dipole is the whole cell's, and is positive where its positive end is on top. Numbers differ from state to state. Positions are those of the reacting atom, its ligands and their bonded neighbours, or of the atoms around a vacancy, with the vacuum along +z.", "each": [{"state": "the starting surface", "formula": "Hf₂₈H₆O₅₉", "bonded_neighbours_Å": {"Hf84": "O68 2.01, O83 2.01, O54 2.02, O81 2.06, O78 2.22"}, "bonds_that_tie_it_to_the_surface_Å": {"Hf84": [2.01, 2.01, 2.02, 2.06, 2.22]}, "bader_charges_e": {"Hf84": 2.67}, "gap_eV": {"r²SCAN+rVV10": 4.29, "HSE06-D3(BJ)": 5.35}, "band_edges_from_the_vacuum_eV": {"r²SCAN+rVV10": {"highest_filled": -7.09, "lowest_empty": -2.8}, "HSE06-D3(BJ)": {"highest_filled": -7.79, "lowest_empty": -2.43}}, "dipole_e_Å": -0.37}, {"state": "the surface with 1 acnac on its Hf atom and 1 H on its O atoms", "formula": "Hf₂₈C₅H₁₅NO₆₀", "other_starts_relaxed_by_dft_lie_higher_by_eV": [0.1, 0.18, 0.27], "bonded_neighbours_Å": {"Hf84": "O95 2.08, O81 2.09, O68 2.15, O83 2.19, O78 2.25, O54 2.30, N101 2.20", "H94": "O82 0.96"}, "bonds_that_tie_it_to_the_surface_Å": {"Hf84": [2.09, 2.15, 2.19, 2.25, 2.3]}, "ligands'_bonds_to_metal_atoms_Å": ["acnac: O95–Hf84 2.08, N101–Hf84 2.20"], "rise_from_its_starting_place_Å": 0.36, "bader_charges_e": {"Hf84": 2.73, "O95": -1.24, "N101": -1.33, "sum over the ligands": -0.62}, "gap_eV": {"r²SCAN+rVV10": 3.64, "HSE06-D3(BJ)": 4.46}, "dipole_e_Å": 0.25}, {"state": "the surface with 2 acnac on its Hf atom and 2 H on its O atoms", "formula": "Hf₂₈C₁₀H₂₄N₂O₆₁", "other_starts_relaxed_by_dft_lie_higher_by_eV": [0.54, 0.61, 0.61, 0.62, 0.67, 0.75, 0.89], "bonded_neighbours_Å": {"Hf84": "O68 2.08, O81 2.08, O83 2.11, O78 2.17, O54 2.33, N117 2.27, N102 2.37", "H94": "O72 0.98", "H95": "O82 0.96"}, "bonds_that_tie_it_to_the_surface_Å": {"Hf84": [2.08, 2.08, 2.11, 2.17, 2.33]}, "ligands'_bonds_to_metal_atoms_Å": ["acnac: O96–Hf79 2.15, N102–Hf84 2.37", "acnac: O111–Hf71 2.12, N117–Hf84 2.27"], "rise_from_its_starting_place_Å": 0.3, "bader_charges_e": {"Hf84": 2.73, "O96": -1.3, "N102": -1.28, "O111": -1.29, "N117": -1.33, "sum over the ligands": -1.38}, "gap_eV": {"r²SCAN+rVV10": 3.11, "HSE06-D3(BJ)": 3.94}, "band_edges_from_the_vacuum_eV": {"r²SCAN+rVV10": {"highest_filled": -5.08, "lowest_empty": -1.96}, "HSE06-D3(BJ)": {"highest_filled": -5.51, "lowest_empty": -1.57}}, "dipole_e_Å": 0.52}, {"state": "Hacnac", "formula": "C₅H₉NO", "bonded_neighbours_Å": {"H1": "N8 1.02"}, "bader_charges_e": {"H1": 0.51, "O2": -1.21, "N8": -1.28}}]}, "notes_on_the_results": {"doubts": ["In the surface with 2 acnac on its Hf atom and 2 H on its O atoms the ligands come within 2.3 Å of their periodic images, so its energy is that of a crowded layer."]}, "run_times": ["r²SCAN+rVV10 relaxation in our DFT code, with the learned potential PET-MAD choosing the steps, 13 runs (93 to 125 atoms): 36 to 326 s each on 16 vCPUs (AMD EPYC, AMD EPYC 9755, Intel Xeon).", "r²SCAN+rVV10 single point in our DFT code, with a search for lower electronic states, 13 runs (93 to 125 atoms): 109 to 503 s each on 16 vCPUs (AMD EPYC, AMD EPYC 9755, Intel Xeon).", "search for low forms with the learned potential PET-MAD and D3(BJ), 6 runs (96 to 125 atoms): 854 to 4,315 s each on 16 vCPUs (AMD EPYC, Intel Xeon).", "search for low forms with the learned potential PET-MAD and D3(BJ) (93 atoms): 1,671 s on 32 vCPUs (AMD EPYC).", "rev-vdW-DF2 single point in our DFT code, with a search for lower electronic states, 3 runs (93 to 125 atoms): 45 to 136 s each on 16 vCPUs (AMD EPYC, AMD EPYC 9755).", "RPBE single point in our DFT code, with a search for lower electronic states, 3 runs (93 to 125 atoms): 38 to 96 s each on 16 vCPUs (AMD EPYC, AMD EPYC 9755).", "HSE06-D3(BJ) single point in our DFT code, with a search for lower electronic states, 2 runs (93 to 109 atoms): 17 to 20 s each on one H200.", "ωB97M-V single point in our DFT code, with a search for lower electronic states, 2 runs (93 to 109 atoms): 39 to 49 s each on one H200.", "HSE06-D3(BJ) single point in our DFT code, with a search for lower electronic states (125 atoms): 22 s on one H100.", "ωB97M-V single point in our DFT code, with a search for lower electronic states (125 atoms): 48 s on one H100.", "search for a molecule's low forms with the learned potential OrbMol-v2 (16 atoms): 68 s on 8 vCPUs (Intel Xeon).", "r²SCAN+rVV10 relaxation of a molecule in our DFT code, with the learned potential OrbMol-v2 choosing the steps (16 atoms): 30 s on 16 vCPUs (AMD EPYC).", "r²SCAN+rVV10 single point of a molecule in our DFT code, with a search for lower electronic states (16 atoms): 53 s on 8 vCPUs (AMD EPYC).", "rev-vdW-DF2 single point of a molecule in our DFT code, with a search for lower electronic states (16 atoms): 33 s on 8 vCPUs (AMD EPYC).", "RPBE single point of a molecule in our DFT code, with a search for lower electronic states (16 atoms): 18 s on 8 vCPUs (AMD EPYC).", "HSE06-D3(BJ) single point of a molecule in our DFT code, with a search for lower electronic states (16 atoms): 19 s on one H200.", "ωB97M-V single point of a molecule in our DFT code, with a search for lower electronic states (16 atoms): 20 s on one H200."]}